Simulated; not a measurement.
{"formula": "KTlRuCl6", "space_group": "C2", "property": "magnetic ground state among collinear orders", "method": {"name": "r²SCAN+rVV10", "program": "dft", "known_error": "On insulators without a U in our tests, it told rightly whether a magnet has a net moment or is an antiferromagnet in 124 of 135, missed measured ordered moments by 0.4 μB on average, and gave an order to 9 of 22 that really have none. Its competing phases and elements may have used any of our builds. Put on one zero, their energies agreed within 0.13 meV per atom in nine of ten, but about one magnetic run in fifty ended in another state."}, "notes": ["The moments are spins alone, and a site's is that within a sphere whose radius is about 0.4 of its atom's shortest bond. That holds only a third to three quarters of a 4d or 5d ion's spin.", "A label such as Cl2 counts that element's sites, in the structure's order.", "The values with spin–orbit coupling rest on a further run, with no atom moved and the spins started along c. All the others leave it out.", "Without a U, the gap in r²SCAN+rVV10 of a compound with moments on an open d shell can be several times too narrow.", "The magnetic orders were compared without spin–orbit coupling, which is strong on Ru, and can change which is lowest."], "caution": "Some of these results are doubtful; see the notes after them.", "structure": {"cell": {"a": 8.097, "b": 10.029, "c": 6.699, "beta": 101.46}, "sites": [["K", "2a", 0, 0, 0], ["Tl", "2b", 0, 0.312, 0.5], ["Ru", "2a", 0, 0.5667, 0], ["Cl", "4c", 0.1537, 0.5673, 0.7382], ["Cl", "4c", 0.1744, 0.7288, 0.1819], ["Cl", "4c", 0.1798, 0.4034, 0.1739]], "relaxed_in": "r²SCAN+rVV10", "starting_structure": "a calculated one from the Alexandria database"}, "values": {"magnetic_order": "antiferromagnetic", "kind_of_order_is_decided_in_this_method": true, "net_moment_μB_per_formula_unit": 0.0, "site_moments_μB": {"Ru": [1.27, -1.27], "Cl2": [0.04, -0.04], "Cl3": [0.03, -0.03], "Cl1": [0.05, -0.05]}, "with_spin_orbit": {"sizes_of_spin_moments_μB": {"Ru": 1.27}}, "without_it_on_the_same_k_points": {"sizes_of_spin_moments_μB": {"Ru": 1.27}}, "list_of_orders": [{"order": "the ground state's order (spins opposed in all of the Ru–Ru pairs at 6.44 Å and all at 6.70 Å)", "energy_meV_per_magnetic_atom": -10.8}, {"order": "spins opposed in all of the Ru–Ru pairs at 6.44 Å and none at 6.70 Å", "energy_meV_per_magnetic_atom": -10.5}, {"order": "spins opposed in half of the Ru–Ru pairs at 6.44 Å and none at 6.70 Å", "energy_meV_per_magnetic_atom": -5.3}, {"order": "parallel spins", "energy_meV_per_magnetic_atom": 0}]}, "ground_state": {"method": "r²SCAN+rVV10", "program": "dft", "energy_above_hull_meV_per_atom": 100}, "notes_on_the_results": {"notes": ["By their coarse meshes of k-points, the list's energies can be several meV off.", "The crystal's relaxation began in space group P312 with 9 atoms in the primitive cell, and didn't keep that symmetry.", "Spins are opposed in all of the Ru–Ru pairs at 6.44 Å and in all at 6.70 Å. With its spins parallel, the net moment is 2.00 μB per formula unit, which counts the spin outside the spheres too.", "This is the lowest state found from 14 collinear starts. The list's distances and energies, per Ru, are from rougher runs with fewer k-points, on one structure close to the final one. With the two compared states relaxed and with the full k-points, this state lies 9.9 meV per Ru below parallel spins. The list leaves out further states, from +1.3 up.", "Parallel spins gain 207 meV per Ru by a distortion that changes the crystal's symmetry, to which an opposed order led, and the comparison allows for that."]}}